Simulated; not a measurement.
{"formula": "ScTiAu6", "space_group": "Pmm2", "property": "Bader charges", "method": {"name": "r²SCAN, with Bader's analysis of the density", "program": "our DFT code", "known_error": "In our tests on over 100 crystals, our DFT code's and VASP's mean charges of an element differed by 0.01 e in the median, and by about 0.3 e at most, in perchlorates, where our DFT code's match a calculation with all the electrons."}, "notes": ["A Bader charge is not an oxidation state: in a salt it's usually smaller, and in an alloy it also counts how the atoms share the space.", "Our own script averages the atoms' charges, and gives any maximum of the density on a bond between two like atoms of a non-metal or metalloid to those atoms.", "Electrons between the atoms, as in an electride, count as an atom's unless the density has a maximum there.", "The values leave out spin–orbit coupling.", "The remaining notes are on the crystal's structure and ground state.", "r²SCAN can give a metal moments that are too large, or that the real one lacks, and can choose the wrong order."], "caution": "The crystal's structure or ground state is in some doubt; see the notes after the results.", "values": {"mean_charges_e": {"Sc": 1.73, "Ti": 1.6, "Au": -0.55}, "mean_basin_volumes_Å3": {"Sc": 10.1, "Ti": 10.2, "Au": 19.8}}, "structure": {"cell": {"a": 4.798, "b": 5.866, "c": 4.949}, "sites": [["Sc", "1a", 0, 0, 0], ["Ti", "1d", 0.5, 0.5, 0.3109], ["Au", "1b", 0, 0.5, 0.0097], ["Au", "1c", 0.5, 0, 0.3155], ["Au", "2g", 0, 0.2554, 0.496], ["Au", "2h", 0.5, 0.255, 0.8195]], "relaxed_in": "r²SCAN", "starting_structure": "a calculated one from the Open Quantum Materials Database"}, "ground_state": {"method": "r²SCAN", "program": "our DFT code", "energy_above_hull_meV_per_atom": 27, "magnetic_order": "ferromagnetic", "kind_of_order_is_decided_in_this_method": false}, "notes_on_the_results": {"notes": ["The remaining notes are on the crystal's structure and ground state.", "The magnetic order is undecided, since the lowest states are too close to rank with confidence."]}, "run_times": {"this_property": ["Our DFT code, r²SCAN single point with Bader charges (8 atoms, 640 k-points, spin-polarised): 55 s on 16 vCPUs (AMD EPYC)."]}}